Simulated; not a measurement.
{"material": "amorphous Zn₇₁Sn₂₂In₇ oxide", "family": "amorphous oxide semiconductors", "design": {"base": "Zn", "second": "In", "second_percent": 7, "third": "Sn", "third_percent": 22, "fourth": null, "fourth_percent": 0}, "nominal_atomic_percent": {"In": 3.1, "O": 55.65, "Sn": 9.76, "Zn": 31.49}, "method": "One cell of this glass, which learned potentials quenched from the melt and DFT then relaxed. One cell's values scatter about the glass's. Springs kept the hot anions from pairing. So fast a quench leaves more disorder than a real glass has, and the composition may really crystallise or unmix. VASP then calculated the cells in r²SCAN+rVV10 at one k-point, without spin. A cell counts as relaxed if no force is over 0.15 eV/Å. A learned potential proposes how the ions follow a strain or a field, and directions in which it slides are pinned. That can leave one cell's modulus a fifth too high. The moduli are Voigt's averages, an upper bound. Neighbours are counted within 1.32 times the cation's usual distance to its three nearest anions, and their means are over the cations. The mean bond length averages each kind of bond's median. The formation energy is from the elements' crystals and molecules, whose runs had their own cutoff and k-meshes, with no correction. The electrons' responses are plain r²SCAN's. ε∞ is from our DFT code, by perturbation theory on a 3×3×3 mesh, with the cells as VASP had relaxed them. The ions' part of κ is VASP's, with Born charges from a finite field at one k-point. The spectrum is VASP's, of independent electrons on a 3×3×3 mesh, with the empty bands raised by HSE06's shift. Tauc's line is fitted where α is 30,000 to 200,000 per cm, and no gap is given where it ends well below the cells' lowest transitions. The index is at 633 nm, from our DFT code's ε∞, with that spectrum's dispersion.", "check_against_measurements": {"summary": "Against measurements on dense films and bulk glasses of oxides and oxynitrides, this method's mean error, and its root-mean-square error in a change, were: density 1% low and 5% (45 cases); Young's modulus 18% low and 21% (29 cases); index 1% high and 3% (34 cases); dielectric constant κ 3% low and 37% (76 cases); Tauc gap 13% low and 23% (31 cases, and 1 with no value). Over amorphous materials of all sorts, they were 1% high and 2% for 50 bond lengths, and 1% high and 13% for 53 coordination numbers. No formation energy or thermal conductivity was compared. Those cases had ε∞ from VASP's finite field at one k-point, so the index and κ with our DFT code's ε∞ haven't been compared with measurements.", "properties": {"density": {"bar": "met", "least_change_taken_as_resolved": "12%"}, "Young's modulus": {"bar": "missed, with an error in a change of 21% (23% among films), against a bar of 11% and 64% for predicting no change", "least_change_taken_as_resolved": "26%"}, "refractive index": {"bar": "missed, with an error in a change of 4.1% among films, against a bar of 3.5% and 19% for predicting no change", "least_change_taken_as_resolved": "7%"}, "dielectric constant κ": {"bar": "missed, with an error in a change of 37% (45% among films), against a bar of 15% and 90% for predicting no change", "least_change_taken_as_resolved": "57%"}, "mean bond length": {"bar": "missed, with an error in a change of 2.7% among films, against a bar of 2% and 22% for predicting no change", "least_change_taken_as_resolved": "4%"}, "mean coordination number": {"bar": "missed, with an error in a change of 13% (15% among films), against a bar of 10% and 69% for predicting no change", "least_change_taken_as_resolved": "17%"}}}, "atoms_in_the_cell": {"In": 2, "O": 54, "Sn": 10, "Zn": 31}, "density_g_per_cm3": 5.953, "youngs_modulus_gpa": 101.416, "mean_coordination": 4.674, "mean_bond_length_angstrom": 2.019, "formation_energy_ev_per_atom": -1.617, "static_dielectric_constant": 13.41, "refractive_index": 2.171, "bulk_modulus_gpa": 105.921, "shear_modulus_gpa": 37.83, "electronic_dielectric_constant": 4.357, "hse06_gap_between_levels_at_gamma_ev": 2.048, "failures": [], "structure_from_the_learned_potential": {"cubic_cell_side_angstrom": 10.683, "positions_angstrom": {"In": [[4.922, 9.626, 9.593], [7.339, 8.527, 1.629]], "O": [[6.611, 8.58, 8.548], [8.73, 8.007, 10.53], [6.389, 9.399, 3.359], [9.777, 3.582, 5.738], [2.062, 8.6, 0.463], [9.197, 8.982, 2.34], [8.538, 4.245, 3.088], [3.695, 6.64, 4.716], [4.567, 0.51, 8.037], [0.463, 7.293, 1.992], [4.023, 0.258, 0.359], [8.831, 2.189, 0.505], [0.216, 10.507, 0.782], [8.236, 1.141, 3.2], [6.239, 3.027, 0.773], [1.029, 4.607, 2.849], [4.936, 8.798, 5.998], [0.336, 0.61, 6.521], [1.641, 3.246, 8.04], [3.437, 5.733, 1.836], [3.149, 2.806, 2.536], [3.035, 0.885, 5.027], [9.768, 5.149, 0.115], [3.971, 3.073, 9.992], [6.359, 6.673, 2.719], [0.982, 2.732, 0.257], [4.196, 3.11, 7.094], [2.045, 4.288, 5.193], [6.896, 7.177, 5.22], [10.446, 6.724, 5.088], [1.849, 0.605, 9.093], [0.469, 8.342, 8.987], [6.965, 2.854, 8.27], [9.761, 5.845, 7.837], [5.653, 1.274, 5.31], [4.763, 4.024, 4.278], [3.802, 8.839, 3.11], [0.211, 1.669, 3.487], [7.542, 10.451, 6.245], [1.892, 6.301, 7.397], [4.63, 5.997, 7.208], [9.18, 8.55, 6.989], [7.067, 10.472, 0.398], [7.15, 4.43, 5.767], [3.74, 8.161, 8.636], [0.82, 9.546, 3.6], [9.656, 3.179, 8.423], [7.301, 5.433, 8.709], [1.686, 5.588, 10.182], [5.382, 1.168, 2.542], [5.449, 8.409, 0.639], [1.725, 8.734, 6.471], [5.081, 5.591, 10.248], [9.244, 0.302, 8.943]], "Sn": [[10.623, 8.529, 0.456], [0.137, 7.322, 7.002], [3.018, 4.896, 3.566], [3.38, 7.496, 6.673], [3.178, 2.026, 8.521], [7.178, 8.526, 6.61], [8.43, 4.368, 7.283], [5.262, 7.835, 4.074], [7.211, 1.465, 1.495], [4.302, 2.075, 4.047]], "Zn": [[5.275, 4.598, 6.101], [10.276, 7.992, 3.69], [9.284, 2.705, 4.009], [8.084, 9.6, 9.555], [8.831, 6.291, 9.559], [4.777, 9.986, 1.947], [1.161, 2.702, 2.158], [8.325, 1.994, 9.265], [6.072, 3.96, 9.729], [10.563, 1.326, 10.272], [7.045, 0.21, 4.41], [8.84, 4.026, 1.265], [10.102, 0.059, 2.655], [5.862, 1.93, 7.089], [5.069, 6.565, 1.222], [4.267, 10.599, 6.114], [0.205, 2.498, 6.945], [9.332, 10.558, 6.993], [2.166, 10.525, 0.207], [0.22, 4.882, 4.689], [1.21, 0.347, 4.752], [3.328, 4.798, 10.669], [2.655, 4.541, 6.983], [2.087, 8.412, 2.515], [7.355, 5.408, 4.04], [0.441, 4.101, 9.553], [1.231, 9.981, 7.873], [0.717, 5.557, 1.215], [2.198, 7.339, 9.533], [5.657, 6.628, 8.735], [4.35, 2.205, 1.001]]}}, "structure_relaxed_by_dft": {"cubic_cell_side_angstrom": 10.631, "positions_angstrom": {"In": [[4.939, 9.582, 9.562], [7.306, 8.45, 1.612]], "O": [[6.6, 8.527, 8.507], [8.684, 7.968, 10.492], [6.343, 9.375, 3.324], [9.723, 3.541, 5.717], [2.085, 8.512, 0.447], [9.116, 8.963, 2.363], [8.537, 4.286, 3.059], [3.62, 6.649, 4.674], [4.584, 0.481, 8.019], [0.422, 7.231, 1.971], [4.007, 0.264, 0.364], [8.89, 2.089, 0.522], [0.235, 10.435, 0.77], [8.204, 1.142, 3.172], [6.487, 3.222, 0.816], [0.999, 4.573, 2.87], [4.917, 8.751, 5.968], [0.358, 0.623, 6.474], [1.695, 3.245, 8.027], [3.384, 5.72, 1.846], [3.117, 2.801, 2.55], [3.023, 0.9, 5.011], [9.581, 5.067, 0.124], [4.064, 3.045, 9.976], [6.327, 6.643, 2.688], [1.114, 2.723, 0.234], [4.241, 3.048, 7.071], [2.037, 4.272, 5.221], [6.85, 7.122, 5.195], [10.388, 6.691, 5.069], [1.86, 0.599, 9.06], [0.463, 8.306, 8.934], [6.982, 2.808, 8.236], [9.662, 5.839, 7.801], [5.64, 1.266, 5.26], [4.75, 4.051, 4.247], [3.774, 8.823, 3.094], [0.219, 1.655, 3.477], [7.472, 10.432, 6.246], [1.858, 6.296, 7.403], [4.522, 5.91, 7.157], [9.146, 8.549, 6.901], [6.969, 10.448, 0.308], [7.129, 4.37, 5.73], [3.77, 8.093, 8.589], [0.833, 9.471, 3.556], [9.654, 3.155, 8.392], [7.196, 5.413, 8.624], [1.598, 5.55, 10.175], [5.371, 1.258, 2.469], [5.424, 8.361, 0.638], [1.714, 8.719, 6.418], [4.968, 5.569, 10.182], [9.259, 0.287, 8.878]], "Sn": [[10.599, 8.463, 0.425], [0.12, 7.298, 6.974], [2.967, 4.885, 3.573], [3.338, 7.472, 6.622], [3.207, 2.008, 8.507], [7.145, 8.486, 6.574], [8.391, 4.315, 7.255], [5.222, 7.802, 4.043], [7.209, 1.451, 1.453], [4.292, 2.104, 4.053]], "Zn": [[5.283, 4.54, 6.091], [10.203, 7.951, 3.674], [9.243, 2.718, 3.946], [8.083, 9.558, 9.485], [8.716, 6.262, 9.512], [4.768, 9.96, 1.948], [1.128, 2.678, 2.137], [8.332, 1.971, 9.261], [6.02, 3.97, 9.65], [10.607, 1.322, 10.191], [7.038, 0.213, 4.382], [8.405, 4.029, 1.17], [10.056, 0.063, 2.631], [5.909, 1.841, 7.06], [5.009, 6.525, 1.205], [4.24, 10.547, 6.094], [0.282, 2.515, 6.891], [9.286, 10.566, 6.921], [2.17, 10.442, 0.229], [0.187, 4.844, 4.678], [1.219, 0.311, 4.71], [3.237, 4.736, 0.035], [2.718, 4.55, 6.992], [2.089, 8.291, 2.488], [7.33, 5.39, 4.024], [0.414, 4.088, 9.51], [1.21, 9.949, 7.834], [0.523, 5.452, 1.243], [2.21, 7.253, 9.477], [5.537, 6.623, 8.687], [4.268, 2.183, 1.032]]}}, "run_times": ["r²SCAN response to a field in our DFT code, 4 runs (97 to 104 atoms): 26 to 35 s each on one H100."]}